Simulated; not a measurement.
{"subject": "A step of wet etching: the Si–N bond of Si(NHSiH₃)₃–NH₂, attacked in water by H₂F₃⁻, with 3 further water molecules", "context": "The cluster is a free molecule that stands for one site of silicon nitride, with no lattice to hold it. The etchant is met in concentrated HF. Clusters and etchants are crossed systematically, so this needn't be a workable etch, and one step's rate isn't a film's etch rate.", "cluster_smiles": "[SiH3]N[Si:1](N[SiH3])(N[SiH3])[NH2:2]", "etchant_smiles": "[F-:3].F.F", "numbered_atoms": "1 is the centre, 2 leaves it, and 3 or an atom like it attacks. Protons on N, O, S and halogens are free to move, so the names are of the starting forms.", "total_charge": -1, "method": {"search": "A learned potential (OrbMol-v2), with a correction for the solvent that we fitted to DFT, searched at random for the complexes, intermediates and saddles, with protons passing directly or by way of the other molecules. It kept only paths on which the named etchant breaks the named bond, though a water may bind the centre too, and which leave the cluster's other bonds whole. So an attack by another of the molecules, on another bond or on a capping group may be faster. Most of that search ran on a quicker network that we taught to copy the potential, which then refined the lowest. All structures are closed shells, so no path by way of radicals, or of the solid's own electrons and holes, was searched.", "structures_and_vibrations": "B3LYP-D4 in PySCF, in a C-PCM continuum of water with SMD's radii (but at least 2 Å for metals), then converged the lowest candidates, followed each saddle downhill to both its ends by relaxations in short steps, and gave the vibrations, by differences of its forces. Its basis is def2-SVP on H to F, and def2-TZVP on heavier atoms without the main groups' f functions, with diffuse functions on N, chalcogens and halogens. Every structure, vibration and energy here is from DFT or beyond. ", "energies": "Final energies are single points by PySCF, in the def2-TZVPD basis with density fitting, in SMD's continuum of water at 25 °C, with SMD18's radii for Br and I and at least 2 Å for each metal. Elements past Kr have def2's scalar-relativistic core potentials, and there is no other relativity, no spin–orbit coupling and no counterpoise correction. The second continuum is C-PCM, with 1.2 times the van der Waals radii (1.32 Å for H, and at least 2.4 Å for metals) and no surface tensions. The values in a vacuum are on the same structures. There most ions with two or more negative charges don't bind their last electrons, which only the basis holds in. CCSD(T) is a composite estimate of its basis limit in a vacuum, with ωB97M-V's solvation energy added: Hartree–Fock in quadruple zeta, MP2's correlation extrapolated from triple and quadruple zeta (both by PySCF), and Psi4's DLPNO-CCSD(T) less its local MP2 in triple zeta, with its normal cut-offs, but for a tight one on pairs and looser ones on triples. The bases are jun-cc-pV(n+d)Z for H, B to F and Al to Cl, cc-pwCVnZ for the d block, and aug-cc-pwCVnZ less its highest diffuse shell for the heavier p block, with core potentials from Cu on. The d block's outer cores and the heavier p block's d shells are correlated, and other cores are frozen. On 14 small reactions of ours, the local approximation was 0.014 eV (0.6% of their mean size) from canonical CCSD(T) on average, and at most 0.04 eV (3%), and bound every complex a little too weakly.", "charges_and_bond_orders": "Charges, Wiberg's bond orders (both in intrinsic atomic orbitals) and frontier levels are ωB97M-V's in SMD. Atoms are numbered by their lines in that point's own structure, and angles are in degrees.", "free_energies": "A free energy adds to each method's energy the zero-point and thermal terms of a rigid rotor and harmonic oscillator, with Grimme's free-rotor entropy for soft modes, at 1 mol/L. Each state is the lowest arrangement that was found for it, with no symmetry number or entropy of conformers, so values are for one bond. Changes of conformer and of hydrogen bonds, the moves of protons away from an intermediate's centre or within the reactants' and products' complexes, and a metal's uptake of water are all taken to be fast.", "barriers_and_rates": "The barrier is the largest rise in free energy along the path, from the separate reactants, their complex, or any intermediate that is reached before that rise's top. B3LYP-D4, with estimated thermal terms, judges which minima off the path are so reached. But where such a minimum seemed deep enough to raise the barrier, and its way in lay within about 30 kJ/mol of that top, ωB97M-V at 25 °C settles it for all methods. Every method's barrier is along the path that is lowest by ωB97M-V, which needn't be its own lowest. Rates are Eyring's, with no tunnelling or recrossing. The continuum is that of pure water at 25 °C at every temperature, which is a rough stand-in for a hot or concentrated bath, and its own entropy is counted in the energy. Bringing molecules together costs a gas's entropy here, so a barrier from the separate reactants probably grows too fast with temperature, by roughly 15 kJ/mol in 100 K, and these rates give no reliable activation energy."}, "known_errors": "These calculations missed their check against measurements, in every method. On 31 measured rates of molecules in water, ωB97M-V's barriers are 13 kJ/mol (17%) off on average, which is over a hundredfold in rate. It orders 49 of 53 clearly different pairs of molecules' rates rightly, but its differences are about as far off as the measured ones are large. Against 19 etch rates of Si, Ge and their compounds, each taken as one site's barrier, it's 27 kJ/mol (30%) off, and orders only 16 of 21 clear pairs rightly, so it doesn't predict selectivities. Its 22 activation energies are 30 kJ/mol (51%) too low on average. No molecule tested an oxidation, fluoride's attack on Si, or any bond of Si or Ge but Si–O, and nothing tested HfO₂, ZrO₂, a low-k film or any III–V compound but AlN. For Si–N bonds, ωB97M-V's barriers are 38 kJ/mol (40%) too low on average against six etch rates of silicon nitride, and they wrongly make it faster than silica in dilute HF. In our own tests, three new searches in place of the one, with an earlier and less thorough way of following them up, moved 102 barriers by 4 kJ/mol (6%) on average, 13 of them by over 10, and by at most 26. Converging and vibrating the structures again in a triple-zeta basis on every atom moved 21 smaller cases' barriers by 1.2 kJ/mol (1.4%) on average, and by at most 4. The forces leave out the grid's response. Adding it, on a finer grid, moved 34 structures' free energies by 0.3 kJ/mol on average (0.4% of a typical barrier), and by at most 3.", "separate_reactants": {"about": "The zero of every level is the cluster alone at 1 mol/L, and the etchant together with its waters at 1 mol/L, each in the continuum.", "cluster": {"centre": "Si2", "centre's_charge": 1.76, "centre's_neighbours": [{"atoms": "Si2–N1", "group": "NH₂, which leaves", "length_ang": 1.716, "bond_order": 0.82, "charge": -1.05, "hydrogen_bonds_accepted": 0}, {"atoms": "Si2–N3", "group": "NH(Si)", "length_ang": 1.729, "bond_order": 0.73, "charge": -1.2, "hydrogen_bonds_accepted": 0, "angle_from_the_leaving_atom": 116}, {"atoms": "Si2–N5", "group": "NH(Si)", "length_ang": 1.72, "bond_order": 0.76, "charge": -1.19, "hydrogen_bonds_accepted": 0, "angle_from_the_leaving_atom": 109}, {"atoms": "Si2–N7", "group": "NH(Si)", "length_ang": 1.724, "bond_order": 0.75, "charge": -1.2, "hydrogen_bonds_accepted": 0, "angle_from_the_leaving_atom": 110}], "highest_filled_eV": -9.426, "lowest_empty_eV": 0.859}, "etchant_with_its_waters": {"molecules": "HF₂⁻ + HF + 3 H₂O", "highest_filled_eV": -11.493}}, "mechanism": "associative: the centre takes a new group, and the bond breaks afterwards", "lowest_path_found": [{"point": "the reactants' complex", "molecules": "Si₄H₁₅N₄⁺ + HF₂⁻ + F⁻ + 3 H₂O", "free_energy_at_25_C_kJ_per_mol": {"ωB97M-V": -2.3, "PBE0-D3(BJ)": -3.7, "r²SCAN-D4": -8.3, "LC-ωPBE-D3(BJ)": -2.7, "ωB97M-V in C-PCM": 16.5}, "energy_without_thermal_terms_by_ωB97M-V_kJ_per_mol": -71.4, "centre": "Si3", "centre's_charge": 1.77, "centre's_neighbours": [{"atoms": "Si3–N8", "group": "NH₃, which leaves", "length_ang": 1.828, "bond_order": 0.57, "charge": -0.81, "hydrogen_bonds_accepted": 0}, {"atoms": "Si3–N2", "group": "NH(Si)", "length_ang": 1.697, "bond_order": 0.83, "charge": -1.19, "hydrogen_bonds_accepted": 0, "angle_from_the_leaving_atom": 108}, {"atoms": "Si3–N4", "group": "NH(Si)", "length_ang": 1.702, "bond_order": 0.81, "charge": -1.19, "hydrogen_bonds_accepted": 0, "angle_from_the_leaving_atom": 108}, {"atoms": "Si3–N6", "group": "NH(Si)", "length_ang": 1.693, "bond_order": 0.82, "charge": -1.2, "hydrogen_bonds_accepted": 0, "angle_from_the_leaving_atom": 105}]}, {"point": "saddle 1", "what": "Between the two ends of its descents, Si3–F9 forms.", "unstable_mode_per_cm": "81i", "that_mode_mostly_changes": ["Si3–F9"], "free_energy_at_25_C_kJ_per_mol": {"ωB97M-V": 18.6, "PBE0-D3(BJ)": 27.2, "r²SCAN-D4": 14.8, "LC-ωPBE-D3(BJ)": 26.6, "ωB97M-V in C-PCM": 35.8}, "energy_without_thermal_terms_by_ωB97M-V_kJ_per_mol": -62.5, "centre": "Si3", "centre's_charge": 1.75, "centre's_neighbours": [{"atoms": "Si3–N8", "group": "NH₃, which leaves", "length_ang": 1.845, "bond_order": 0.55, "charge": -0.78, "hydrogen_bonds_accepted": 0}, {"atoms": "Si3–N2", "group": "NH(Si)", "length_ang": 1.708, "bond_order": 0.81, "charge": -1.18, "hydrogen_bonds_accepted": 0, "angle_from_the_leaving_atom": 111}, {"atoms": "Si3–N4", "group": "NH(Si)", "length_ang": 1.704, "bond_order": 0.83, "charge": -1.16, "hydrogen_bonds_accepted": 0, "angle_from_the_leaving_atom": 113}, {"atoms": "Si3–N6", "group": "NH(Si)", "length_ang": 1.741, "bond_order": 0.74, "charge": -1.19, "hydrogen_bonds_accepted": 0, "angle_from_the_leaving_atom": 99}, {"atoms": "Si3–F9", "group": "F", "length_ang": 2.392, "bond_order": 0.13, "charge": -0.66, "hydrogen_bonds_accepted": 2, "angle_from_the_leaving_atom": 78}]}, {"point": "intermediate 1", "what": "an adduct", "molecules": "Si₄H₁₅N₄F + HF₂⁻ + 3 H₂O", "free_energy_at_25_C_kJ_per_mol": {"ωB97M-V": -47.1, "PBE0-D3(BJ)": -34.5, "r²SCAN-D4": -49.9, "LC-ωPBE-D3(BJ)": -38.0, "ωB97M-V in C-PCM": -29.2}, "energy_without_thermal_terms_by_ωB97M-V_kJ_per_mol": -130.5, "centre": "Si3", "centre's_charge": 1.74, "centre's_neighbours": [{"atoms": "Si3–N8", "group": "NH₃, which leaves", "length_ang": 1.98, "bond_order": 0.45, "charge": -0.77, "hydrogen_bonds_accepted": 0}, {"atoms": "Si3–N2", "group": "NH(Si)", "length_ang": 1.754, "bond_order": 0.72, "charge": -1.16, "hydrogen_bonds_accepted": 1, "angle_from_the_leaving_atom": 90}, {"atoms": "Si3–N4", "group": "NH(Si)", "length_ang": 1.754, "bond_order": 0.72, "charge": -1.16, "hydrogen_bonds_accepted": 1, "angle_from_the_leaving_atom": 90}, {"atoms": "Si3–N6", "group": "NH(Si)", "length_ang": 1.734, "bond_order": 0.76, "charge": -1.18, "hydrogen_bonds_accepted": 0, "angle_from_the_leaving_atom": 90}, {"atoms": "Si3–F9", "group": "F", "length_ang": 1.749, "bond_order": 0.43, "charge": -0.61, "hydrogen_bonds_accepted": 0, "angle_from_the_leaving_atom": 180}]}, {"point": "saddle 2", "what": "Between the two ends of its descents, Si3–N8 breaks and H30 moves from F10 to F11.", "unstable_mode_per_cm": "101i", "that_mode_mostly_changes": ["Si3–N8"], "free_energy_at_25_C_kJ_per_mol": {"ωB97M-V": -22.8, "PBE0-D3(BJ)": -6.6, "r²SCAN-D4": -21.8, "LC-ωPBE-D3(BJ)": -6.3, "ωB97M-V in C-PCM": -11.7}, "energy_without_thermal_terms_by_ωB97M-V_kJ_per_mol": -89.0, "centre": "Si3", "centre's_charge": 1.8, "centre's_neighbours": [{"atoms": "Si3–N8", "group": "NH₃, which leaves", "length_ang": 2.701, "bond_order": 0.13, "charge": -0.84, "hydrogen_bonds_accepted": 0}, {"atoms": "Si3–N2", "group": "NH(Si)", "length_ang": 1.709, "bond_order": 0.79, "charge": -1.2, "hydrogen_bonds_accepted": 0, "angle_from_the_leaving_atom": 82}, {"atoms": "Si3–N4", "group": "NH(Si)", "length_ang": 1.709, "bond_order": 0.8, "charge": -1.18, "hydrogen_bonds_accepted": 0, "angle_from_the_leaving_atom": 80}, {"atoms": "Si3–N6", "group": "NH(Si)", "length_ang": 1.718, "bond_order": 0.77, "charge": -1.18, "hydrogen_bonds_accepted": 0, "angle_from_the_leaving_atom": 80}, {"atoms": "Si3–F9", "group": "F", "length_ang": 1.672, "bond_order": 0.53, "charge": -0.61, "hydrogen_bonds_accepted": 0, "angle_from_the_leaving_atom": 173}], "other_changing_bonds": [{"atoms": "F10–H30", "length_ang": 1.158, "bond_order": 0.4}, {"atoms": "F11–H30", "length_ang": 1.127, "bond_order": 0.42}]}, {"point": "the products' complex", "molecules": "Si₄H₁₂N₃F₂⁻ + NH₄⁺ + F⁻ + 3 H₂O", "free_energy_at_25_C_kJ_per_mol": {"ωB97M-V": -84.5, "PBE0-D3(BJ)": -68.0, "r²SCAN-D4": -91.8, "LC-ωPBE-D3(BJ)": -69.8, "ωB97M-V in C-PCM": -65.9}, "energy_without_thermal_terms_by_ωB97M-V_kJ_per_mol": -178.1, "centre": "Si3", "centre's_charge": 1.8, "centre's_neighbours": [{"atoms": "Si3–N8", "group": "NH₄, which leaves", "length_ang": 5.185, "bond_order": 0, "charge": -0.63, "hydrogen_bonds_accepted": 0}, {"atoms": "Si3–N2", "group": "NH(Si)", "length_ang": 1.759, "bond_order": 0.69, "charge": -1.17, "hydrogen_bonds_accepted": 1}, {"atoms": "Si3–N4", "group": "NH(Si)", "length_ang": 1.74, "bond_order": 0.73, "charge": -1.18, "hydrogen_bonds_accepted": 0}, {"atoms": "Si3–N6", "group": "NH(Si)", "length_ang": 1.74, "bond_order": 0.74, "charge": -1.18, "hydrogen_bonds_accepted": 0}, {"atoms": "Si3–F9", "group": "F", "length_ang": 1.773, "bond_order": 0.43, "charge": -0.61, "hydrogen_bonds_accepted": 2}, {"atoms": "Si3–F10", "group": "F", "length_ang": 1.761, "bond_order": 0.42, "charge": -0.62, "hydrogen_bonds_accepted": 0}]}], "barrier": {"at_25_C_kJ_per_mol": {"ωB97M-V": 24.3, "PBE0-D3(BJ)": 31.0, "r²SCAN-D4": 28.2, "LC-ωPBE-D3(BJ)": 31.7, "ωB97M-V in C-PCM": 35.8}, "range_over_the_methods_kJ_per_mol": 11.5, "that_range_as_percent_of_ωB97M-V's_barrier": 47, "by_ωB97M-V_it_runs": "from intermediate 1 to saddle 2", "its_parts_by_ωB97M-V_kJ_per_mol": {"energy_in_a_vacuum": 1.0, "the_continuum": 40.6, "zero_point_energy": -12.4, "thermal_enthalpy": 3.6, "minus_T_times_entropy": -8.5}, "the_same_rise_by_the_structures'_B3LYP-D4_kJ_per_mol": 23.4}, "rates": [{"celsius": 25, "barrier_by_ωB97M-V_kJ_per_mol": 24.3, "log10_of_the_rate_per_second_with_1_mol_per_L_of_etchant": {"ωB97M-V": 8.5, "PBE0-D3(BJ)": 7.4, "r²SCAN-D4": 7.9, "LC-ωPBE-D3(BJ)": 7.2, "ωB97M-V in C-PCM": 6.5}}, {"celsius": 80, "barrier_by_ωB97M-V_kJ_per_mol": 30.2, "log10_of_the_rate_per_second_with_1_mol_per_L_of_etchant": {"ωB97M-V": 8.4, "PBE0-D3(BJ)": 7.1, "r²SCAN-D4": 8.9, "LC-ωPBE-D3(BJ)": 7.2, "ωB97M-V in C-PCM": 5.8}}], "net_reaction": {"about": "That bond's reaction with the neutral reagent, between separate molecules in the continuum with no explicit water, each at 1 mol/L but for water, which is pure. Against eight measured equilibria, ωB97M-V's net reactions are 28 kJ/mol (109%) too favourable for the four in which HF replaces a borate's OH, and 6 (47%) off on average for the rest. Against the NBS tables (Wagman et al., J. Phys. Chem. Ref. Data 11, Suppl. 2, 1982), ωB97M-V in SMD hydrates a lone HF 14 kJ/mol (43%) too weakly, and a water 4 kJ/mol (16%) too strongly, which by itself makes the side with HF too high.", "smiles": "F + N[Si](N[SiH3])(N[SiH3])N[SiH3] >> F[Si](N[SiH3])(N[SiH3])N[SiH3] + N", "free_energy_at_25_C_kJ_per_mol": {"ωB97M-V": -90.6, "PBE0-D3(BJ)": -86.0, "r²SCAN-D4": -94.6, "LC-ωPBE-D3(BJ)": -86.3, "CCSD(T)": -90.5, "ωB97M-V in C-PCM": -92.6}, "energy_without_thermal_terms_by_ωB97M-V_kJ_per_mol": -89.8}, "other_saddles_or_held_points": {"about": "These are the structures' own B3LYP-D4 energies, with no thermal terms, above the reactants' complex. None is on the paths above.", "list": [{"between": ["intermediate 1", "an adduct"], "is_a_saddle": true, "energy_kJ_per_mol": -4.9, "changing_bonds_ang": ["N–H 1.37", "F–H 1.29", "O–H 1.16", "O–H 1.09"]}, {"between": ["the products' complex", "an adduct"], "is_a_saddle": true, "energy_kJ_per_mol": 25.5, "changing_bonds_ang": ["Si–N 2.82"]}]}, "starts_in_the_search": 9807, "series": ["Si–NH₂, with NH₂ or NHSiH₃ on the centre, in which what changes is the number of NHSiH₃ groups on the centre", "Si(NHSiH₃)₃–NH₂ with each etchant"], "structures_ang": {"the separate cluster": ["N -1.683 1.967 0.838", "Si -0.598 0.756 0.290", "N 0.693 1.296 -0.725", "Si 1.184 0.576 -2.216", "N 0.126 0.011 1.661", "Si 1.791 -0.418 1.836", "N -1.451 -0.433 -0.621", "Si -1.485 -2.130 -0.303", "H -1.323 2.717 1.427", "H -2.371 2.342 0.186", "H 1.184 2.150 -0.459", "H 2.419 1.266 -2.667", "H 1.474 -0.873 -2.068", "H 0.166 0.707 -3.294", "H -0.473 -0.176 2.466", "H 2.691 0.764 1.925", "H 2.274 -1.250 0.705", "H 1.926 -1.196 3.094", "H -2.026 -0.116 -1.403", "H -2.265 -2.776 -1.390", "H -2.129 -2.464 0.996", "H -0.123 -2.722 -0.276"], "the reactants' complex": ["Si 1.841 -3.411 0.007", "N 0.698 -2.254 0.605", "Si 0.698 -0.578 0.334", "N 2.184 -0.069 -0.324", "Si 2.380 0.801 -1.814", "N -0.607 -0.033 -0.597", "Si -1.570 -0.968 -1.689", "N 0.502 0.243 1.955", "F -1.927 -0.635 2.804", "F -1.814 -2.836 2.102", "F -1.674 2.550 -0.137", "O 0.360 3.002 1.371", "O -1.069 3.227 -2.588", "O -3.396 1.129 1.324", "H 1.391 -4.751 0.454", "H 1.927 -3.398 -1.476", "H 3.208 -3.157 0.531", "H -0.112 -2.637 1.107", "H 3.042 -0.253 0.200", "H 1.760 2.151 -1.764", "H 3.837 0.953 -2.044", "H 1.774 0.072 -2.955", "H -0.946 0.932 -0.443", "H -2.234 -0.042 -2.637", "H -0.710 -1.916 -2.440", "H -2.624 -1.765 -1.006", "H -0.405 -0.036 2.402", "H 1.257 0.014 2.612", "H -1.889 -1.841 2.429", "H 1.098 3.244 0.791", "H 0.494 1.287 1.840", "H -0.427 2.895 0.761", "H -1.302 2.972 -1.655", "H -0.143 2.961 -2.685", "H -2.850 0.492 1.832", "H -2.754 1.656 0.789"], "saddle 1": ["Si 1.891 -1.398 -1.937", "N 0.476 -0.619 -1.326", "Si 0.445 0.843 -0.445", "N -0.552 2.147 -0.902", "Si -2.256 2.192 -1.228", "N 2.080 1.428 -0.569", "Si 2.820 2.351 -1.826", "N 0.406 0.518 1.371", "F -1.788 0.043 -0.135", "F -1.023 -3.306 2.225", "F -2.285 -1.987 3.626", "O 1.311 -2.081 2.001", "O -2.423 0.472 2.366", "O -2.219 -2.579 -0.133", "H 2.598 -0.598 -2.969", "H 1.450 -2.674 -2.557", "H 2.881 -1.717 -0.873", "H -0.397 -1.137 -1.402", "H -0.071 3.034 -1.047", "H -2.428 3.539 -1.863", "H -2.738 1.227 -2.245", "H -3.161 2.224 -0.055", "H 2.705 1.194 0.204", "H 4.195 1.856 -2.093", "H 2.928 3.800 -1.497", "H 1.997 2.230 -3.053", "H 0.987 1.187 1.889", "H 0.771 -0.440 1.594", "H -1.775 -2.883 0.687", "H -1.699 -2.611 2.988", "H 0.468 -2.598 2.060", "H 1.818 -2.497 1.288", "H -2.412 -0.398 2.816", "H -2.367 0.268 1.400", "H -2.086 -1.600 -0.134", "H -0.544 0.571 1.778"], "intermediate 1": ["Si 0.496 -3.238 1.522", "N 0.058 -1.561 1.499", "Si -0.247 -0.619 0.051", "N -1.810 -0.705 -0.742", "Si -2.327 -1.990 -1.784", "N 1.006 0.380 -0.611", "Si 2.176 -0.099 -1.779", "N -0.888 0.892 1.160", "F 0.310 -1.957 -0.927", "F 1.377 2.314 2.466", "F 1.551 3.372 0.448", "O -1.586 1.637 -2.606", "O -0.926 3.403 -0.543", "O 2.514 -0.171 2.534", "H -0.459 -4.139 0.827", "H 0.531 -3.649 2.952", "H 1.844 -3.471 0.950", "H -0.365 -1.237 2.368", "H -2.581 -0.193 -0.315", "H -3.761 -1.738 -2.092", "H -2.234 -3.346 -1.186", "H -1.584 -2.005 -3.068", "H 1.097 1.345 -0.300", "H 3.069 -1.198 -1.325", "H 1.591 -0.520 -3.079", "H 3.035 1.088 -2.043", "H -1.165 1.702 0.587", "H -1.697 0.644 1.738", "H -0.160 1.244 1.799", "H 1.479 2.856 1.463", "H -1.330 2.323 -1.953", "H -1.622 0.820 -2.066", "H -1.343 4.266 -0.402", "H 0.000 3.492 -0.213", "H 2.169 0.748 2.525", "H 1.781 -0.689 2.143"], "saddle 2": ["Si -1.726 -2.454 1.512", "N -0.526 -1.316 1.030", "Si 0.012 -1.061 -0.572", "N 0.812 0.418 -0.876", "Si 2.405 0.609 -1.520", "N -0.965 -1.873 -1.728", "Si -0.541 -3.259 -2.669", "N -2.119 0.598 -0.621", "F 1.347 -2.053 -0.743", "F -0.206 0.826 3.061", "F -1.493 2.315 1.901", "O -0.026 3.337 -0.088", "O 2.386 0.808 2.419", "O 2.508 3.310 1.141", "H -1.405 -3.814 1.011", "H -3.096 -2.127 1.024", "H -1.771 -2.483 2.996", "H -0.307 -0.592 1.723", "H 0.297 1.287 -0.738", "H 3.476 0.251 -0.552", "H 2.575 2.034 -1.896", "H 2.618 -0.226 -2.731", "H -1.883 -1.476 -1.909", "H -0.197 -4.435 -1.828", "H -1.722 -3.606 -3.501", "H 0.612 -3.016 -3.575", "H -2.029 1.183 0.214", "H -2.260 1.228 -1.414", "H -2.985 0.067 -0.511", "H -0.859 1.584 2.479", "H -0.375 4.203 -0.346", "H -0.609 3.029 0.645", "H 1.430 0.784 2.659", "H 2.485 0.130 1.734", "H 2.499 2.430 1.579", "H 1.638 3.361 0.688"], "the products' complex": ["Si -0.878 -0.397 2.435", "N -0.520 -0.127 0.767", "Si 0.221 -1.298 -0.317", "N 1.898 -1.095 -0.736", "Si 3.257 -1.605 0.183", "N -0.702 -2.655 -0.894", "Si -0.813 -4.213 -0.177", "N -1.029 3.595 0.860", "F -0.270 -0.336 -1.722", "F 0.709 -2.244 1.086", "F -1.410 3.557 -1.704", "O -2.614 1.208 -1.904", "O 0.844 2.227 -2.048", "O 1.391 2.077 0.697", "H -1.649 -1.637 2.716", "H -1.710 0.752 2.890", "H 0.343 -0.425 3.279", "H -1.136 0.549 0.314", "H -2.200 2.106 -1.843", "H 3.378 -3.082 0.320", "H 3.305 -1.039 1.559", "H 4.476 -1.131 -0.529", "H -1.199 -2.527 -1.773", "H 0.492 -4.917 -0.053", "H -1.433 -4.216 1.175", "H -1.679 -5.045 -1.058", "H -0.990 4.539 1.255", "H -0.105 3.121 0.972", "H -1.746 3.056 1.356", "H 2.101 -0.549 -1.570", "H -1.853 0.598 -1.878", "H 0.016 2.770 -1.971", "H -1.249 3.630 -0.189", "H 0.520 1.306 -2.035", "H 0.876 1.245 0.819", "H 1.359 2.198 -0.281"]}, "run_times": ["search by a learned potential (OrbMol-v2) plus a model of solvation (36 atoms): 920 s on 32 vCPUs (AMD EPYC).", "convergence of saddles, with the descents to their ends, by B3LYP-D4 in C-PCM water, in PySCF, 4 runs (36 atoms): 1,299 to 1,399 s each on 16 vCPUs (AMD EPYC, Intel Xeon).", "relaxation of the lowest candidates by B3LYP-D4 in C-PCM water, in PySCF, 3 runs (36 atoms): 590 to 1,036 s each on 16 vCPUs (AMD EPYC).", "vibrations by B3LYP-D4 in C-PCM water, in PySCF, 5 runs (36 atoms): 1,101 to 1,719 s each on 32 vCPUs (AMD EPYC, Intel Xeon).", "search by a learned potential (OrbMol-v2) plus a model of solvation, 3 runs (14 to 22 atoms): 217 to 445 s each on 16 vCPUs (AMD EPYC, Intel Xeon).", "relaxation of the lowest candidates by B3LYP-D4 in C-PCM water, in PySCF, 2 runs (20 to 22 atoms): 279 to 413 s each on 8 vCPUs (AMD EPYC).", "vibrations by B3LYP-D4 in C-PCM water, in PySCF, 2 runs (20 to 22 atoms): 279 to 444 s each on 16 vCPUs (AMD EPYC).", "relaxation of the lowest candidates by B3LYP-D4 in C-PCM water, in PySCF, 3 runs (2 to 14 atoms): 12 to 109 s each on 4 vCPUs (AMD EPYC, Intel Xeon).", "vibrations by B3LYP-D4 in C-PCM water, in PySCF, 3 runs (2 to 14 atoms): 7 to 177 s each on 4 vCPUs (AMD EPYC).", "search by a learned potential (OrbMol-v2) plus a model of solvation, 2 runs (2 to 4 atoms): 11 to 14 s each on 4 vCPUs (AMD EPYC).", "def2-TZVPD single points in PySCF, in four functionals in SMD water, and in ωB97M-V also in C-PCM and a vacuum, 5 runs (36 atoms): 897 to 1,526 s each on 8 vCPUs (AMD EPYC, Intel Xeon).", "def2-TZVPD single points in PySCF, in four functionals in SMD water, and in ωB97M-V also in C-PCM and a vacuum, 5 runs (2 to 22 atoms): 11 to 417 s each on 4 vCPUs (AMD EPYC)."]}